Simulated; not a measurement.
{"formula": "YCuSnSe2S", "space_group": "Cmcm", "property": "electronic permittivity and Born charges", "method": {"name": "HSE06 perturbation theory, with the ions held, on the structure from r²SCAN", "program": "dft", "known_error": "In our tests of HSE06 on 19 crystals without moments, the electronic permittivity was typically 2% from the measured one, and at worst 35% too low."}, "notes": ["The indices and the reflectance, at normal incidence, hold well below the gap and above the vibrations, and the polarisability is by Clausius and Mossotti's relation. A single permittivity is a mean over directions, and the single index and the reflectance follow from the mean electronic permittivity. The principal indices are listed lowest first, and the birefringence is their spread.", "Tensors have x along a and y in the plane of a and b, and a Born tensor is that of the atom at its site's listed position, with a row for each direction of the field.", "The values leave out spin–orbit coupling.", "The remaining notes are on the crystal's structure and ground state.", "r²SCAN puts Cu's and Ag's filled d levels too high, so such a compound's gap is typically 0.6 to 1.1 eV too narrow, and can close."], "caution": "Some of these results are doubtful; see the notes after them.", "structure": {"cell": {"a": 3.982, "b": 13.291, "c": 10.252}, "sites": [["Y", "4a", 0, 0, 0], ["Cu", "4c", 0, 0.4762, 0.25], ["Sn", "4c", 0, 0.7471, 0.25], ["Se", "8f", 0, 0.3556, 0.0689], ["S", "4c", 0, 0.0743, 0.25]], "relaxed_in": "r²SCAN", "starting_structure": "a calculated one from the Open Quantum Materials Database"}, "values": {"electronic_permittivity": 10.0, "refractive_index": 3.16, "principal_refractive_indices": [3.107, 3.129, 3.248], "birefringence": 0.141, "reflectance_below_the_gap": 0.27, "electronic_polarisability_Å3_per_formula_unit": 24.3, "electronic_permittivity_tensor": [[10.5, 0, 0], [0, 9.79, 0], [0, 0, 9.65]], "born_charges_e": [{"site": "Y", "mean": 4.0, "tensor": [[4.06, 0, 0], [0, 3.56, 0.36], [0, -1.01, 4.39]]}, {"site": "Cu", "mean": 0.71, "tensor": [[0.79, 0, 0], [0, 1.03, 0], [0, 0, 0.32]]}, {"site": "Sn", "mean": 4.77, "tensor": [[5.42, 0, 0], [0, 4.56, 0], [0, 0, 4.32]]}, {"site": "Se", "mean": -3.17, "tensor": [[-3.59, 0, 0], [0, -3.04, 0.54], [0, 1.14, -2.87]]}, {"site": "S", "mean": -3.14, "tensor": [[-3.09, 0, 0], [0, -3.07, 0], [0, 0, -3.27]]}]}, "ground_state": {"method": "r²SCAN", "program": "dft", "energy_above_hull_meV_per_atom": 67, "magnetic_order": "none"}, "notes_on_the_results": {"notes": ["Those differ slightly, which adds to the error of any difference between the runs, and can by itself fail a check.", "The field's first k-mesh was too coarse, so HSE06's response is from a finer one.", "Where the gap without exact exchange is narrow or closed, as it is here, HSE06's electronic permittivity can be far off.", "The structure's stability wasn't tested in HSE06. In r²SCAN a vibration at Γ is imaginary, at 62i cm⁻¹."]}, "run_times": {"this_property": ["HSE06 single point (12 atoms, 24 k-points): 17 s on 16 vCPUs (Intel Xeon).", "HSE06 DFPT permittivity and Born charges with their ground state (12 atoms, 24 k-points): 32 min on 16 vCPUs (Intel Xeon).", "r²SCAN DFPT permittivity and Born charges with their ground state (12 atoms, 24 k-points): 2.6 min on 16 vCPUs (Intel Xeon).", "r²SCAN DFPT permittivity and Born charges with their ground state (12 atoms, 81 k-points, 192-point k-mesh for the density and further k-points of its own for the field's response): 63 s on 16 vCPUs (AMD EPYC).", "HSE06 DFPT permittivity and Born charges with their ground state (12 atoms, 96 k-points, further k-points of its own for the field's response): 5.3 min on 32 vCPUs (Intel Xeon).", "Together these used 12 vCPU-hours."]}}